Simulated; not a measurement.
{"film": "amorphous ZrSiO₄", "gas": "He", "method": "Plane-wave PAW DFT in VASP 6.6.1, at Γ, in fixed periodic cells with one neutral molecule or atom of the gas. The learned potential PET-MAD-S 1.6, with D3, proposed the sites and paths, and chose the optimiser's steps. Any structure here was then relaxed on r²SCAN+rVV10's own forces, with a cutoff of 400 eV and VASP's standard PAW datasets for most non-metals. Those settings also gave the vibrations, and leave multiple bonds such as N₂'s about 1% too long. Energies are single points at those structures, with more accurate datasets and a cutoff of 600 eV, in r²SCAN+rVV10, rev-vdW-DF2, PBE0-D3(BJ) and r²SCAN. The last lacks long-range dispersion, and any of them may prefer another site or path than the first's. Spin is assumed to be absent. Energies have no zero-point or thermal term, unless they say so.", "cells": "The film is modelled by 6 periodic cells, with no surface, which were chosen from 8 for a low energy, a wide gap and few dangling bonds. First the learned potential PET-MAD-S 1.6 quenched them from the melt at a median of about 70 K/ps, with springs to keep hot anions from pairing. r²SCAN, in an earlier build of our DFT code, then aged each by keeping whichever of over 100 local disturbances lowered it, and r²SCAN+rVV10 relaxed it to zero stress. This case tried 5 of them, with their atoms relaxed again in VASP.", "check_against_measurements": "This case has no verdict of its own. r²SCAN+rVV10's medians, with zero-point energy, were compared with measurements by marks that were set beforehand. For He, Ne, H₂, O₂, Ar and N₂ in plain, melt-quenched amorphous SiO₂ they're 0.07 eV from silica glass's heats of solution on average, and five bind too strongly. That passes the mark of 0.1 eV, but is 64% of their mean size, so it shows little more than that they're small. SiO₂ of ordinary density that was built by bond switching does the same.", "known_errors": "These are in r²SCAN+rVV10, with percentages of the values' mean size. A case's cells scatter by 0.12 eV (33%) on average, as a standard deviation, so a median of five is itself rough. In cells of 22 films, nearly all of light elements, eight k-points, relaxing at the final settings, or single points in a second code (our DFT code) each moved the value by at most 0.006 eV (under 2%) on average, as did eight copies of the cell with one molecule, in the learned potential. A harder search from another seed found a site more than 0.05 eV lower in 1 of 30 cells, by 0.38 eV (57% of that one).", "film_alone": {"atoms_in_a_cell": {"O": 72, "Si": 18, "Zr": 18}, "density_g_per_cm3": 3.84, "median_gap_at_Γ_eV": {"r²SCAN+rVV10": 4.34, "rev-vdW-DF2": 3.85, "PBE0-D3(BJ)": 6.26, "r²SCAN": 4.35}}, "definitions": "A cell's energy of solution is that of moving one molecule or atom from the vacuum to the lowest site found in that cell, and is negative where it binds. The gas has to stay whole, with no new covalent bond, though it may bind to a metal's ion, and H₂O, NH₃, HF and H₂ to any cation. The potential relaxed it from dozens of starts in each cell, and r²SCAN+rVV10 from the lowest few of those. A real film also has rare sites that cells so small lack, which could hold the first of a gas more tightly. The gas's vibrations are harmonic, with the film held. One whose force constant is negative or under 0.05 eV/Å² is listed as soft, and is raised to that wherever it's used. The film's strain energy is that of its atoms as they stand, with the gas taken away, minus the relaxed film's. Two of the film's atoms count as bonded up to 0.33 Å beyond their covalent radii's sum, but not a metal to a metal, Si or Ge, nor two cations that only share an edge. A bond is listed as broken or made only if their distance also changes by more than 0.5 Å.", "cells_with_a_value": 5, "median_energy_of_solution_eV": {"r²SCAN+rVV10": 0.0, "rev-vdW-DF2": 0.02, "PBE0-D3(BJ)": 0.0, "r²SCAN": 0.06}, "methods_with_dispersion_agree": {"on_the_sign": false, "spread_eV": 0.02}, "r²SCAN+rVV10's_median_with_the_gas's_zero-point_energy_eV": 0.03, "by_cell": {"cell 1": {"energy_above_the_free_gas_eV": {"r²SCAN+rVV10": 0.0, "rev-vdW-DF2": 0.02, "PBE0-D3(BJ)": 0.0, "r²SCAN": 0.06}, "r²SCAN+rVV10": {"zero-point_energy_above_the_free_gas's_eV": 0.03, "gas's_wavenumbers_per_cm": [110, 140, 260], "nearest_contacts_Å": "He···O 2.63, He···O 2.75, He···Si 2.83, He···O 2.85, He···O 2.87, He···O 2.93", "gas's_Bader_charge": -0.02, "from_its_centre_to_the_untouched_film's_nearest_atom_Å": 2.56, "film's_largest_move_Å": "O 0.09", "film's_strain_energy_eV": 0.01, "film's_bonds_changed": "none", "film's_atoms_within_4_Å_of_that_centre": "O 0.85 -2.49 -0.03; O -1.52 1.55 -1.69; Si -0.76 2.21 1.60; O -2.09 1.73 0.88; O 0.37 2.77 0.62; O 1.96 1.67 -1.40; O -0.04 1.22 2.67; O -2.08 -1.42 -1.54; Si 2.34 -1.88 -0.18; O 2.70 -0.77 -1.37; Si -2.70 1.72 -0.63; O 2.92 -1.15 1.15; O -2.97 -1.10 1.29; O 0.01 -1.45 -3.28; Si -1.32 -2.20 -2.71; Si 1.36 2.02 -2.87; O -0.92 -1.97 3.10; Zr 3.69 0.86 -0.39; Si -2.23 -2.28 2.11; O 0.14 1.29 -3.62; O -1.79 -3.34 0.94; O -3.84 0.66 -0.80; Si -1.41 1.75 -3.31"}}, "cell 2": {"energy_above_the_free_gas_eV": {"r²SCAN+rVV10": -0.04, "rev-vdW-DF2": -0.04, "PBE0-D3(BJ)": -0.04, "r²SCAN": 0.01}, "r²SCAN+rVV10": {"zero-point_energy_above_the_free_gas's_eV": 0.02, "gas's_wavenumbers_per_cm": ["soft", 90, 170], "nearest_contacts_Å": "He···O 2.79, He···O 2.85, He···O 3.07, He···Si 3.07, He···O 3.12, He···O 3.13", "gas's_Bader_charge": -0.01, "from_its_centre_to_the_untouched_film's_nearest_atom_Å": 2.78, "film's_largest_move_Å": "O 0.01", "film's_strain_energy_eV": 0.0, "film's_bonds_changed": "none", "film's_atoms_within_4_Å_of_that_centre": "O 1.98 -1.94 0.33; O -1.33 0.99 -2.32; O -2.51 0.74 1.61; Si 1.29 -2.15 1.78; O -0.51 2.89 1.07; O -0.19 -2.71 1.56; O 1.34 -0.88 2.81; O 1.14 2.12 -2.29; O 2.34 2.58 0.57; O -0.24 1.46 3.30; Si -0.26 1.98 -3.02; O 3.52 -0.42 -1.38; Si -3.04 -0.65 2.21; O -1.84 -1.28 3.20; Zr 0.94 3.09 2.34; O -3.20 -2.00 1.30; Zr -2.07 2.58 2.24; Si 2.37 -3.15 -0.64"}}, "cell 3": {"energy_above_the_free_gas_eV": {"r²SCAN+rVV10": 0.03, "rev-vdW-DF2": 0.06, "PBE0-D3(BJ)": 0.03, "r²SCAN": 0.09}, "r²SCAN+rVV10": {"zero-point_energy_above_the_free_gas's_eV": 0.04, "gas's_wavenumbers_per_cm": [130, 190, 270], "nearest_contacts_Å": "He···O 2.56, He···O 2.68, He···O 2.71, He···O 2.75, He···O 2.83, He···O 2.84", "gas's_Bader_charge": -0.02, "from_its_centre_to_the_untouched_film's_nearest_atom_Å": 2.53, "film's_largest_move_Å": "O 0.04", "film's_strain_energy_eV": 0.0, "film's_bonds_changed": "none", "film's_atoms_within_4_Å_of_that_centre": "O 0.34 -0.55 -2.48; O 1.73 0.11 2.04; O 0.50 2.43 1.11; O -1.88 2.01 0.16; O -1.00 -1.86 1.88; O -1.31 -2.21 -1.22; Zr -0.42 -3.08 0.31; O -1.81 1.09 -2.36; Si -0.58 3.12 0.15; Zr 0.76 -1.42 2.93; O 1.38 -2.72 1.36; Si -0.86 0.16 -3.28; O 3.30 0.90 -0.67; Si -2.71 1.85 -1.27; O -0.18 3.39 -1.38; Zr 0.19 -2.50 -2.79; Zr 1.29 2.10 2.91; O 1.85 2.11 -2.72; Zr 3.70 0.31 1.38; Zr -3.52 0.89 1.60"}}, "cell 4": {"energy_above_the_free_gas_eV": {"r²SCAN+rVV10": -0.04, "rev-vdW-DF2": -0.04, "PBE0-D3(BJ)": -0.04, "r²SCAN": 0.01}, "r²SCAN+rVV10": {"zero-point_energy_above_the_free_gas's_eV": 0.02, "gas's_wavenumbers_per_cm": [90, 130, 150], "nearest_contacts_Å": "He···O 2.87, He···O 2.88, He···O 2.93, He···O 2.99, He···O 3.05, He···O 3.09", "gas's_Bader_charge": -0.01, "from_its_centre_to_the_untouched_film's_nearest_atom_Å": 2.86, "film's_largest_move_Å": "O 0.01", "film's_strain_energy_eV": 0.0, "film's_bonds_changed": "none", "film's_atoms_within_4_Å_of_that_centre": "O 2.80 -0.23 0.61; O -1.19 -1.71 -1.99; O -1.17 0.85 2.55; O 1.17 -0.71 -2.66; O -0.06 3.01 0.50; O -0.13 2.08 -2.28; O 2.41 1.65 -1.36; O -2.78 1.64 -0.35; O 1.26 -2.89 1.26; Si -0.30 -1.12 -3.20; Si 3.31 1.09 -0.14; Zr -1.38 3.10 -0.96; Zr -2.89 1.07 1.71; O -3.45 -0.74 0.90; Zr 3.05 -2.17 0.94; O 3.15 -2.04 -1.25; Si 2.52 -1.59 -2.66"}}, "cell 5": {"energy_above_the_free_gas_eV": {"r²SCAN+rVV10": 0.02, "rev-vdW-DF2": 0.05, "PBE0-D3(BJ)": 0.03, "r²SCAN": 0.08}, "r²SCAN+rVV10": {"zero-point_energy_above_the_free_gas's_eV": 0.04, "gas's_wavenumbers_per_cm": [160, 230, 230], "nearest_contacts_Å": "He···O 2.72, He···O 2.73, He···O 2.75, He···O 2.80, He···O 2.80, He···O 2.88", "gas's_Bader_charge": -0.02, "from_its_centre_to_the_untouched_film's_nearest_atom_Å": 2.71, "film's_largest_move_Å": "O 0.02", "film's_strain_energy_eV": 0.0, "film's_bonds_changed": "none", "film's_atoms_within_4_Å_of_that_centre": "O 1.10 2.40 -0.68; O 2.45 0.04 1.20; O -1.59 2.02 -0.97; O -0.39 -2.38 -1.43; O -2.33 -0.82 1.33; O -2.23 -0.55 -1.74; O 0.77 -2.63 1.03; O 0.16 -0.23 -2.92; O -0.15 -0.72 2.85; Si -0.99 -1.29 -2.47; Si -1.62 -0.13 2.61; Si 0.88 -2.91 -0.54; O -1.58 1.50 2.28; Si -0.29 2.86 -1.38; O 2.20 -2.12 -1.05; Zr 1.60 -1.53 2.48; Zr 2.03 2.45 1.21; O 1.40 1.80 2.93; Zr -3.55 -1.11 -0.13; O 0.11 2.46 -2.97; Si 0.67 1.08 -3.69"}}}, "run_times": ["r²SCAN+rVV10 relaxation and vibrations of the free gas, in VASP (1 atoms): 45 s on 16 vCPUs (AMD EPYC).", "single points in r²SCAN+rVV10, then rev-vdW-DF2, then r²SCAN, then PBE0-D3(BJ), in VASP, 16 runs (1 to 109 atoms): 185 to 3,668 s each on 16 vCPUs (AMD EPYC, Intel Xeon).", "r²SCAN+rVV10 relaxation of the film alone, in VASP, 7 runs (108 atoms): 250 to 755 s each on 16 vCPUs (AMD EPYC, Intel Xeon).", "the search for sites and paths with the learned potential PET-MAD-S 1.6, 5 runs (109 atoms): 1,380 to 1,938 s each on 16 vCPUs (AMD EPYC).", "r²SCAN+rVV10 relaxation of the gas at a site, in VASP, 18 runs (109 atoms): 173 to 523 s each on 16 vCPUs (AMD EPYC, Intel Xeon).", "r²SCAN+rVV10 search for the saddle at a top, in VASP, 18 runs (109 atoms): 352 to 1,048 s each on 16 vCPUs (AMD EPYC, Intel Xeon).", "r²SCAN+rVV10 relaxations from both sides of the highest top, in VASP, 5 runs (109 atoms): 1,171 to 2,807 s each on 16 vCPUs (AMD EPYC, Intel Xeon).", "single points in r²SCAN+rVV10, in VASP, 10 runs (108 atoms): 273 to 580 s each on 16 vCPUs (AMD EPYC, Intel Xeon).", "r²SCAN+rVV10 vibrations of the gas in the held film, in VASP, 10 runs (109 atoms): 327 to 621 s each on 16 vCPUs (AMD EPYC, Intel Xeon)."]}